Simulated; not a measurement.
{"formula": "ZnS", "space_group": "P3m1", "property": "electric field gradients and quadrupole couplings", "method": {"name": "r²SCAN", "program": "dft", "known_error": "In our tests on 74 crystals, 83 quadrupole couplings of various elements lay typically 10% from the measured ones, and within 25% four times in five, though small ones can be far off."}, "notes": ["The gradients are for atoms at rest. Vzz is the tensor's principal value of largest size. A coupling is the size of eQVzz/h, for the isotope's tabulated quadrupole moment Q (Stone, IAEA, INDC(NDS)-0833, 2021). A site's number counts its element's sites in the structure's order.", "The remaining notes are on the crystal's structure and ground state.", "The gap in r²SCAN is typically 20 to 30% too narrow, by our tests."], "values": {"sites": {"Zn1": {"Vzz_1e21_V_per_m2": 0.019, "asymmetry": 0.0, "Vzz_axis": "along c (towards a neighbouring S)", "isotope": "67Zn", "quadrupole_coupling_size_MHz": 0.056, "highest_NQR_line_MHz": 0.017}, "Zn2": {"Vzz_1e21_V_per_m2": 0.05, "asymmetry": 0.0, "Vzz_axis": "along c (towards a neighbouring S)", "isotope": "67Zn", "quadrupole_coupling_size_MHz": 0.147, "highest_NQR_line_MHz": 0.044}, "Zn3": {"Vzz_1e21_V_per_m2": 0.034, "asymmetry": 0.0, "Vzz_axis": "along c (towards a neighbouring S)", "isotope": "67Zn", "quadrupole_coupling_size_MHz": 0.099, "highest_NQR_line_MHz": 0.03}, "Zn4": {"Vzz_1e21_V_per_m2": 0.0}, "Zn5": {"Vzz_1e21_V_per_m2": 0.0}, "Zn6": {"Vzz_1e21_V_per_m2": 0.0}, "Zn7": {"Vzz_1e21_V_per_m2": -0.084, "asymmetry": 0.0, "Vzz_axis": "along c (towards a neighbouring S)", "isotope": "67Zn", "quadrupole_coupling_size_MHz": 0.249, "highest_NQR_line_MHz": 0.075}, "Zn8": {"Vzz_1e21_V_per_m2": 0.0}, "Zn9": {"Vzz_1e21_V_per_m2": 0.0}, "Zn10": {"Vzz_1e21_V_per_m2": 0.0}, "Zn11": {"Vzz_1e21_V_per_m2": 0.0}, "Zn12": {"Vzz_1e21_V_per_m2": -0.083, "asymmetry": 0.0, "Vzz_axis": "along c (towards a neighbouring S)", "isotope": "67Zn", "quadrupole_coupling_size_MHz": 0.245, "highest_NQR_line_MHz": 0.074}, "Zn13": {"Vzz_1e21_V_per_m2": 0.0}, "Zn14": {"Vzz_1e21_V_per_m2": 0.0}, "Zn15": {"Vzz_1e21_V_per_m2": 0.0}, "Zn16": {"Vzz_1e21_V_per_m2": 0.0}, "S1": {"Vzz_1e21_V_per_m2": 0.073, "asymmetry": 0.0, "isotope": "33S", "quadrupole_coupling_size_MHz": 0.122, "highest_NQR_line_MHz": 0.061}, "S2": {"Vzz_1e21_V_per_m2": 0.084, "asymmetry": 0.0, "isotope": "33S", "quadrupole_coupling_size_MHz": 0.14, "highest_NQR_line_MHz": 0.07}, "S3": {"Vzz_1e21_V_per_m2": 0.01, "asymmetry": 0.0, "isotope": "33S", "quadrupole_coupling_size_MHz": 0.017, "highest_NQR_line_MHz": 0.008}, "S4": {"Vzz_1e21_V_per_m2": 0.0}, "S5": {"Vzz_1e21_V_per_m2": 0.0}, "S6": {"Vzz_1e21_V_per_m2": 0.0}, "S7": {"Vzz_1e21_V_per_m2": 0.198, "asymmetry": 0.0, "isotope": "33S", "quadrupole_coupling_size_MHz": 0.332, "highest_NQR_line_MHz": 0.166}, "S8": {"Vzz_1e21_V_per_m2": 0.0}, "S9": {"Vzz_1e21_V_per_m2": 0.0}, "S10": {"Vzz_1e21_V_per_m2": 0.0}, "S11": {"Vzz_1e21_V_per_m2": 0.0}, "S12": {"Vzz_1e21_V_per_m2": 0.198, "asymmetry": 0.0, "isotope": "33S", "quadrupole_coupling_size_MHz": 0.333, "highest_NQR_line_MHz": 0.166}, "S13": {"Vzz_1e21_V_per_m2": 0.0}, "S14": {"Vzz_1e21_V_per_m2": 0.0}, "S15": {"Vzz_1e21_V_per_m2": 0.0}, "S16": {"Vzz_1e21_V_per_m2": 0.0}}}, "structure": {"cell": {"a": 3.811, "c": 49.799}, "sites": [["Zn", "1a", 0, 0, 0], ["Zn", "1a", 0, 0, 0.1251], ["Zn", "1a", 0, 0, 0.2503], ["Zn", "1a", 0, 0, 0.4377], ["Zn", "1a", 0, 0, 0.6252], ["Zn", "1a", 0, 0, 0.8126], ["Zn", "1b", "1/3", "2/3", 0.0626], ["Zn", "1b", "1/3", "2/3", 0.3127], ["Zn", "1b", "1/3", "2/3", 0.5002], ["Zn", "1b", "1/3", "2/3", 0.6876], ["Zn", "1b", "1/3", "2/3", 0.8751], ["Zn", "1c", "2/3", "1/3", 0.1877], ["Zn", "1c", "2/3", "1/3", 0.3752], ["Zn", "1c", "2/3", "1/3", 0.5627], ["Zn", "1c", "2/3", "1/3", 0.7501], ["Zn", "1c", "2/3", "1/3", 0.9375], ["S", "1a", 0, 0, 0.0469], ["S", "1a", 0, 0, 0.172], ["S", "1a", 0, 0, 0.2971], ["S", "1a", 0, 0, 0.4846], ["S", "1a", 0, 0, 0.672], ["S", "1a", 0, 0, 0.8594], ["S", "1b", "1/3", "2/3", 0.1095], ["S", "1b", "1/3", "2/3", 0.3596], ["S", "1b", "1/3", "2/3", 0.547], ["S", "1b", "1/3", "2/3", 0.7345], ["S", "1b", "1/3", "2/3", 0.9219], ["S", "1c", "2/3", "1/3", 0.2346], ["S", "1c", "2/3", "1/3", 0.4221], ["S", "1c", "2/3", "1/3", 0.6095], ["S", "1c", "2/3", "1/3", 0.797], ["S", "1c", "2/3", "1/3", 0.9844]], "relaxed_in": "r²SCAN", "starting_structure": "a calculated one from the Materials Project"}, "ground_state": {"method": "r²SCAN", "program": "dft", "energy_above_hull_meV_per_atom": 0, "magnetic_order": "none"}, "notes_on_the_results": {"notes": ["At Zn4, Zn5, Zn6, Zn8, Zn9, Zn10, Zn11, Zn13, Zn14, Zn15, Zn16, S4, S5, S6, S8, S9, S10, S11, S13, S14, S15 and S16, Vzz is under 0.005 in size, and is counted as zero."]}, "run_times": {"this_property": ["r²SCAN single point with electric field gradients (32 atoms, 100 k-points): 20 s on 16 vCPUs (AMD EPYC)."]}}